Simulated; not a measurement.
{"formula": "CuInSiS4", "space_group": "I-4", "property": "point defect", "of": {"defect": "Mg on Cu's site"}, "method": {"name": "HSE06 supercell at one k-point, with the atoms held where r²SCAN left them after a search in PBEsol, and corrected for its size", "program": "VASP 6.6.1, with our DFT code for the band gap and the permittivities, and pydefect 0.10.1 for the correction"}, "notes": ["Charges from +1 to −1 were calculated, in a supercell of 56 atoms whose images lie 11.2 Å apart. There, at one mean-value k-point, away from Γ, VASP relaxed eleven defect structures with PBEsol, and then, with r²SCAN, the best at each charge that the defect held. A relaxation stops, often at its first step in the second functional, once it is predicted to gain under 4 meV more in the first or 8 meV in the second, and that gain is counted. One that runs out of steps may have up to 50 meV left. The size correction (after Kumagai and Oba) uses a static permittivity of 8.7 to 9.6 by axis.", "This Mg has its usual valence at a charge of +1, so at −1 the last electrons may be trapped on the host's atoms beside it, or lie in its own 3s shell. Only the nearest neighbours are listed, so longer bonds may be left out.", "The remaining notes are on the crystal's structure and ground state.", "r²SCAN puts Cu's and Ag's filled d levels too high, so such a compound's gap is typically 0.6 to 1.1 eV too narrow, and can close."], "caution": "Some of these results are doubtful; see the notes after them.", "values": {"host_band_gap_eV": 2.72, "stable_charges": null, "transition_levels": [{"charges": "+1/-1", "above_valence_band_eV": null, "below_conduction_band_eV": null}]}, "structure": {"cell": {"a": 5.597, "c": 9.74}, "sites": [["Cu", "2a", 0, 0, 0], ["In", "2b", 0, 0, 0.5], ["Si", "2c", 0, 0.5, 0.25], ["S", "8g", 0.2167, 0.2547, 0.1375]], "relaxed_in": "r²SCAN", "starting_structure": "a calculated one, made by putting other elements into a structure from the Materials Project or the Crystallography Open Database and relaxing it with the learned potential PET-OMat"}, "ground_state": {"method": "r²SCAN", "program": "our DFT code", "energy_above_hull_meV_per_atom": 0, "magnetic_order": "none"}, "notes_on_the_results": {"notes": ["VASP then ran HSE06 on four of the defect's structures and on the perfect cell, with the atoms held. Those are the states that were stable in r²SCAN or might become so, and the hybrid hasn't tested any other charge. The valence-band top is the perfect cell's highest level, moved by r²SCAN's step from its k-point to the true top, and the gap of 2.7 eV is HSE06's by our DFT code.", "As the Fermi level rises through the gap, the defect's charge seems to go from +1 to −1. (+1/−1) isn't settled: at a charge of 0, the study in r²SCAN, with self-interaction taken out, traps its electron, and the hybrid binds it less than that study does, and by under 0.6 eV if at all, on a structure from that study. Whatever that state's energy, the charges +1 and −1 cross 2.59 eV above the valence-band top and 0.13 eV below the conduction-band bottom, so the donor level is at least that deep. The charge of −1 may not be stable at all, since the state at a charge of 0 may lie lower.", "Counting from the valence-band top, the study from r²SCAN's energies, in the same gap, has (+1/0) at 2.40 eV; (0/−1) at 2.56 eV. That study's energy at a charge of 0 isn't plain r²SCAN's, whose self-interaction tends to spread a carrier. The trapped electron's energy is taken from its orbital, as calculated in the same structure without that carrier. Not all of that study's levels are settled.", "At a charge of +1, it has 4 S at 2.43 Å, where Cu had 4 S at 2.30 Å. At a charge of −1, it has 4 S at 2.40 to 2.47 Å, where Cu had 4 S at 2.30 Å, and one S atom has moved 0.8 Å towards the defect's site.", "With self-interaction taken out, the study in r²SCAN traps an electron 0.32 eV from the conduction-band bottom, at a charge of 0. Methods can differ by half an eV or more on such a carrier, even on one structure.", "These further numbers aren't settled. A state at a charge of 0 isn't counted, since a carrier is bound less than in r²SCAN with its self-interaction taken out. If it is counted, then by HSE06's own states, at +1, 0 and −1, (+1/0) lies 0.12 eV inside the conduction band.", "HSE06 often makes so wide a gap too narrow, by a few tenths of an eV or, in the widest, by over 2 eV, so levels may lie further from one edge or both than is given, and one just inside the true gap may be missed."], "on_the_method": {"known_error": "Twenty donors' levels were 0.13 eV from measured ones on average, but the eight deeper than 0.1 eV were 0.3 off and the worst 1.2."}}, "run_times": {"this_property": ["Our DFT code, r²SCAN single point (7 atoms, 4×4×4 k-mesh): 5 s on 4 vCPUs (Intel Xeon 6975P-C).", "Our DFT code, HSE06 single point with band energies (7 atoms, 4×4×4 k-mesh, bands at 1 k-point): 21 s on 16 vCPUs (AMD EPYC).", "Our DFT code, r²SCAN single point with band energies (7 atoms, 128 k-points, bands at 4 k-points): 6 s on 4 vCPUs (Intel Xeon 6975P-C).", "Our DFT code, r²SCAN DFPT Γ-point phonons, permittivity and Born charges with their ground state (7 atoms, 5×5×5 k-mesh, further k-points of its own for the field's response): 25 s on 16 vCPUs (AMD EPYC).", "pydefect, finite-size charge corrections, 19 runs: 2 s each on 4 vCPUs (Intel Xeon), summing to 38 s.", "Its runs, timed or not, include those on the perfect crystal, and the semilocal search for the defect's structures."]}}